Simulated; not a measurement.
{"formula": "Sc6MgBi2", "space_group": "P-62m", "property": "orbital make-up of the electronic states", "method": {"name": "r²SCAN, with Löwdin's projections of the states", "program": "our DFT code", "known_error": "In our tests on 61 crystals, our DFT code and VASP agreed within 0.05 eV on a centre and 1 point on a share nine times in ten, but another choice of orbitals often changes a share by 10 to 60% of itself, and typically moves a centre by 0.1 eV, or by 0.3 for an early metal's d and 0.7 for a metal's p."}, "notes": ["Our DFT code projects the states on free atoms' orbitals, made orthogonal by Löwdin's method, and our own script averages over energy, so counts and shares are approximate.", "A shell's centre is the mean energy of the middle 80% of its filled states, over all its element's atoms, and its marks are the means around their 10% and 90% points. Its count includes its share of the bonds, so a formally empty shell has one too.", "Energies are from the Fermi level, and states are counted down to −17 eV. A shell may have gaps between its marks, so its centre is a mean and needn't be a level. Weight in a distant band can pull a mark far out, and the centre too.", "Densities of states are of both spins, and are converged to about 5%, except beside narrow peaks and in dips. Those at the Fermi level are averaged over about 0.1 eV, so beside a steep edge they take in its tail.", "The rest of the states lies in shells that aren't named, such as most elements' outer s, or in no orbital, as between the atoms. Most metals' empty p shells aren't projected on, so their neighbours' counts and shares take in part of that weight.", "The d shell of Sc is wide enough to take in part of the neighbours' states, so its weight in the filled states and at the Fermi level can be too high.", "These states are calculated without spin–orbit coupling, which would split Bi 6p."], "structure": {"cell": {"a": 7.98, "c": 4.006}, "sites": [["Sc", "3f", 0.3942, 0, 0], ["Sc", "3g", 0.7356, 0, 0.5], ["Mg", "1a", 0, 0, 0], ["Bi", "2d", "1/3", "2/3", 0.5]], "relaxed_in": "r²SCAN", "starting_structure": "a calculated one from the Alexandria database"}, "values": {"filled_shells": {"Sc 3d": {"electrons_per_atom": 1.9, "centre_eV": -1.1, "lower_mark_eV": -3.5, "upper_mark_eV": -0.2}, "Bi 6s": {"electrons_per_atom": 1.7, "centre_eV": -11.51, "lower_mark_eV": -11.9, "upper_mark_eV": -9.8}, "Bi 6p": {"electrons_per_atom": 4.0, "centre_eV": -3.15, "lower_mark_eV": -4.5, "upper_mark_eV": -1.3}}, "states_at_the_fermi_level_per_eV_per_atom": 0.82, "mean_states_per_eV_per_atom_in_ranges_from_the_fermi_level": {"−1.5 to 0 eV": 0.89, "−0.3 to 0 eV": 0.93, "0 to 0.3 eV": 1.09, "0 to 1.5 eV": 1.14}, "shares_at_the_fermi_level_percent": {"Sc 3d": 87, "Bi 6p": 1, "the rest": 12}, "states_at_the_fermi_level_per_eV_per_atom_of_its_element": {"Sc 3d": 1.07, "Bi 6s": 0.003, "Bi 6p": 0.043}}, "ground_state": {"method": "r²SCAN", "program": "our DFT code", "energy_above_hull_meV_per_atom": 93, "magnetic_order": "none"}, "notes_on_the_results": {"notes": ["Within 1.5 eV of the Fermi level the density of states, per eV and atom and averaged over about 0.1 eV, is highest (2.28) at +1.15 eV. It stays above half of that from +1.02 to +1.43 eV. Within 1.5 eV of the Fermi level it is lowest (0.38) at −0.75 eV."]}, "run_times": {"this_property": ["Our DFT code, r²SCAN single point with density of states (9 atoms, 225 k-points, 1,600-point k-mesh for the density of states): 18 s on 16 vCPUs (Intel Xeon)."]}}